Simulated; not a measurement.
{"formula": "HfNbS4", "space_group": "C2/m", "property": "Bader charges", "method": {"name": "r²SCAN+rVV10, with Bader's analysis of the density", "program": "our DFT code", "known_error": "In our tests on over 100 crystals, our DFT code's and VASP's mean charges of an element differed by 0.01 e in the median, and by about 0.3 e at most, in perchlorates, where our DFT code's match a calculation with all the electrons."}, "notes": ["Sites are numbered by element in the order of the structure's list, and are given only where an element's atoms differ by 0.05 e or more.", "A Bader charge is not an oxidation state: in a salt it's usually smaller, and in an alloy it also counts how the atoms share the space.", "Our own script averages the atoms' charges, and gives any maximum of the density on a bond between two like atoms of a non-metal or metalloid to those atoms.", "Electrons between the atoms, as in an electride, count as an atom's unless the density has a maximum there.", "The values leave out spin–orbit coupling."], "structure": {"cell": {"a": 13.28, "b": 3.484, "c": 6.078, "beta": 117.53}, "sites": [["Hf", "2a", 0, 0, 0], ["Nb", "2d", 0, 0.5, 0.5], ["S", "4i", 0.1261, 0, 0.4646], ["S", "4i", 0.3733, 0, 0.0456]], "relaxed_in": "r²SCAN+rVV10", "starting_structure": "a calculated one from the Alexandria database"}, "values": {"mean_charges_e": {"Hf": 2.15, "Nb": 1.9, "S": -1.01}, "charges_of_unlike_sites_e": {"S1": -0.99, "S2": -1.04}, "mean_basin_volumes_Å3": {"Hf": 11.9, "Nb": 12.3, "S": 25.1}}, "ground_state": {"method": "r²SCAN+rVV10", "program": "our DFT code", "energy_above_hull_meV_per_atom": 65, "magnetic_order": "none"}, "run_times": {"this_property": ["Our DFT code, r²SCAN+rVV10 single point with Bader charges (6 atoms, 768 k-points): 10 s on 16 vCPUs (AMD EPYC)."]}}